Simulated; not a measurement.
{"formula": "C8H12N2NiO4S2", "space_group": "P2_1", "property": "band gap and magnetic moments under pressure", "method": {"name": "r²SCAN+rVV10, from cells of slightly less and more volume with the shape and atoms relaxed, at 0 K", "program": "dft", "known_error": "In our tests of r²SCAN on nine mostly stiff crystals without moments, the gap's dE/d ln V was on average 1.0 eV from the measured one and its dE/dP 7 meV per GPa, though a soft crystal's error per GPa can be many times that, and those tests say nothing of a magnet's slopes."}, "notes": ["Its molecules, chains or layers are only weakly bound to one another, so the modulus, and any slope per GPa, is rough.", "The remaining notes are on the crystal's structure and ground state.", "Without a U, the gap in r²SCAN+rVV10 of a compound with moments on an open d shell can be several times too narrow.", "r²SCAN+rVV10 can choose the wrong magnetic order, or give one to a crystal that really has none."], "caution": "Some of these results are doubtful; see the notes after them.", "structure": {"cell": {"a": 5.864, "b": 9.956, "c": 9.74, "beta": 88.83}, "sites": [["N", "2a", 0.0302, 0, 0.1229], ["N", "2a", 0.2623, 0.0797, 0.7302], ["H", "2a", 0.1428, 0.2228, 0.3114], ["H", "2a", 0.0778, 0.4213, 0.8925], ["H", "2a", 0.1344, 0.27, 0.6752], ["H", "2a", 0.1553, 0.0394, 0.6603], ["H", "2a", 0.1311, 0.6981, 0.6133], ["H", "2a", 0.2053, 0.5725, 0.3912], ["H", "2a", 0.237, 0.8489, 0.2062], ["H", "2a", 0.2761, 0.5942, 0.8146], ["H", "2a", 0.362, 0.2702, 0.7938], ["H", "2a", 0.3637, 0.0119, 0.1972], ["H", "2a", 0.4185, 0.5072, 0.5005], ["H", "2a", 0.4576, 0.906, 0.7061], ["Ni", "2a", 0.1434, 0.038, 0.9271], ["C", "2a", 0.0012, 0.6532, 0.6802], ["C", "2a", 0.0703, 0.7404, 0.9161], ["C", "2a", 0.0948, 0.6182, 0.8223], ["C", "2a", 0.2062, 0.9562, 0.2172], ["C", "2a", 0.2936, 0.2219, 0.7028], ["C", "2a", 0.3863, 0.5322, 0.1481], ["C", "2a", 0.3874, 0.5688, 0.4103], ["C", "2a", 0.4856, 0.014, 0.7165], ["O", "2a", 0.064, 0.2339, 0.981], ["O", "2a", 0.1861, 0.8401, 0.8787], ["O", "2a", 0.1743, 0.5209, 0.1575], ["O", "2a", 0.4951, 0.0524, 0.9594], ["S", "2a", 0.0985, 0.9958, 0.3896], ["S", "2a", 0.4989, 0.7367, 0.4412]], "relaxed_in": "r²SCAN+rVV10", "starting_structure": "a measured one from the Crystallography Open Database"}, "values": {"gap_slope_with_pressure_meV_per_GPa": -61.4, "gap_slope_with_log_volume_eV": 0.95, "least_direct_gap_slope_with_log_volume_eV": 0.09, "log_moment_slope_with_log_volume": 0.01, "hydrostatic_bulk_modulus_GPa": 15.4}, "ground_state": {"method": "r²SCAN+rVV10", "program": "dft", "energy_above_hull_meV_per_atom": 196, "band_gap_eV": 2.97, "magnetic_order": "ferromagnetic", "kind_of_order_is_decided_in_this_method": false}, "notes_on_the_results": {"notes": ["With 2% less and more volume (steps of 0.02 in ln V), and the shape and atoms relaxed, in the same magnetic order, the pressure changes by +0.33 and −0.29 GPa, which is a bulk modulus of 15.4 GPa. Each 1% of volume changes a by 0.21%, b by 0.42% and c by 0.37%, and the angles too.", "The r²SCAN+rVV10 gap changes by −22 meV when squeezed and by +16 meV when stretched, so dE/d ln V is 0.95 eV and dE/dP is −61.4 meV per GPa.", "The least direct gap changes by −3 meV when squeezed and by 0 meV when stretched, so its dE/d ln V is 0.09 eV and its dE/dP is −5.6 meV per GPa. The two sides differ, so that slope is rough.", "The integral of the spin density's size, which is 0.07 μB per atom, changes by −0.02% when squeezed and by +0.01% when stretched, so d ln m/d ln V is 0.01. The net moment doesn't change.", "A slope of under 1 eV in the volume is within the method's error, so even its sign is unsure.", "The remaining notes are on the crystal's structure and ground state.", "Its volume ends 6% smaller than in the measured structure from which it began. The calculation leaves out thermal and zero-point expansion.", "The magnetic order is undecided, since the lowest states are too close to rank with confidence.", "The gap depends on the order: in r²SCAN+rVV10 and on the same k-points, another state, with opposed spins and no net moment, has a gap that is 0.07 eV wider."]}, "run_times": {"this_property": ["r²SCAN+rVV10 relaxation in a fixed cell, 9 runs (58 atoms, 72 k-points, spin-polarised): from 78 s (1 step) to 4.8 min (9 steps) on 16 vCPUs (AMD EPYC), summing to 29 min.", "r²SCAN+rVV10 single point with band energies, 3 runs (58 atoms, 72 k-points, bands at 73 k-points, spin-polarised): 1.9 to 2.2 min each on 16 vCPUs (AMD EPYC), summing to 6.2 min.", "Together these used 9.3 vCPU-hours."]}}